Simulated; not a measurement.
{"formula": "NaSr2", "space_group": "I4/mmm", "property": "electric field gradients and quadrupole couplings", "method": {"name": "r²SCAN", "program": "dft", "known_error": "In our tests on 74 crystals, 83 quadrupole couplings of various elements lay typically 10% from the measured ones, and within 25% four times in five, though small ones can be far off."}, "notes": ["The gradients are for atoms at rest. Vzz is the tensor's principal value of largest size. A coupling is the size of eQVzz/h, for the isotope's tabulated quadrupole moment Q (Stone, IAEA, INDC(NDS)-0833, 2021)."], "caution": "Some of these results are doubtful; see the notes after them.", "values": {"sites": {"Na": {"Vzz_1e21_V_per_m2": -0.12, "asymmetry": 0.0, "Vzz_axis": "along c", "isotope": "23Na", "quadrupole_coupling_size_MHz": 0.296, "highest_NQR_line_MHz": 0.148}, "Sr": {"Vzz_1e21_V_per_m2": -0.13, "asymmetry": 0.0, "isotope": "87Sr", "quadrupole_coupling_size_MHz": 0.935, "highest_NQR_line_MHz": 0.156}}}, "structure": {"cell": {"a": 4.439, "c": 15.289}, "sites": [["Na", "2a", 0, 0, 0], ["Sr", "4e", 0, 0, 0.3463]], "relaxed_in": "r²SCAN", "starting_structure": "a calculated one from the Alexandria database"}, "ground_state": {"method": "r²SCAN", "program": "dft", "energy_above_hull_meV_per_atom": 18, "magnetic_order": "none"}, "notes_on_the_results": {"notes": ["At Sr, a coarser mesh of k-points may change the gradient by up to a quarter, or by 0.04 × 10²¹ V/m² where it is small."]}, "run_times": {"this_property": ["r²SCAN single point with electric field gradients (3 atoms, 7,776 k-points): 11 s on 16 vCPUs (Intel Xeon).", "r²SCAN single point with electric field gradients (3 atoms, 2,700 k-points): 15 s on 4 vCPUs (Intel Xeon).", "Together these used 3.9 vCPU-minutes."]}}